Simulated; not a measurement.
{"material": "amorphous P₁₂Te₈₈", "family": "selector and phase-change alloys", "design": {"base": "Te", "second": "P", "second_percent": 12, "third": null, "third_percent": 0, "fourth": null, "fourth_percent": 0}, "nominal_atomic_percent": {"P": 12.0, "Te": 88.0}, "method": "One cell of this glass, which learned potentials quenched from the melt and DFT then relaxed. One cell's values scatter about the glass's. The melts were cooled under a load, which was chosen to bring six trial glasses near their measured densities. So fast a quench leaves more disorder than a real glass has, and the composition may really crystallise or unmix. VASP then calculated the cells in r²SCAN+rVV10 at one k-point, without spin. A cell counts as relaxed if no force is over 0.15 eV/Å. A learned potential proposes how the ions follow a strain or a field, and directions in which it slides are pinned. That can leave one cell's modulus a fifth too high. The moduli are Voigt's averages, an upper bound. Neighbours are counted within 0.4 Å of the sum of their covalent radii but not across four-membered rings, and their means are over the atoms. The mean bond length averages each kind of bond's median. The formation energy is from the elements' crystals and molecules, whose runs had their own cutoff and k-meshes, with no correction. The electrons' responses are plain r²SCAN's. The spectrum is of independent electrons on a finer mesh, with the empty bands raised by HSE06's shift. Tauc's line is fitted where α is 100,000 to 400,000 per cm. The index is at 1550 nm, from that spectrum alone. The index leaves out the defects' absorption, below the Tauc gap or under 0.25 eV in r²SCAN. A nearly gapless cell's index can be a fifth from the others'.", "check_against_measurements": {"summary": "Against measurements on chalcogenide films and glasses, this method's mean error, and its root-mean-square error in a change, were: density 3% low and 4% (32 cases, and 1 with no value); Young's modulus 14% low and 20% (32 cases); index 7% high and 11% (18 cases); dielectric constant κ 4% high and 24% (8 cases, and 2 with no value); Tauc gap 22% low and 29% (27 cases). Over amorphous materials of all sorts, they were 1% high and 2% for 50 bond lengths, and 1% high and 13% for 53 coordination numbers. Between like materials the Tauc gap did no better than predicting no change. There were too few cases to judge dielectric constant κ. No formation energy or thermal conductivity was compared.", "properties": {"density": {"bar": "met", "least_change_taken_as_resolved": "10%"}, "Young's modulus": {"bar": "missed, with an error in a change of 20%, against a bar of 13% and 44% for predicting no change", "least_change_taken_as_resolved": "22%"}, "refractive index": {"bar": "missed, with an error in a change of 11%, against a bar of 3.5% and 22% for predicting no change", "least_change_taken_as_resolved": "13%"}, "mean bond length": {"bar": "missed, with an error in a change of 2.7% among films, against a bar of 2% and 22% for predicting no change", "least_change_taken_as_resolved": "4%"}, "mean coordination number": {"bar": "missed, with an error in a change of 13% (15% among films), against a bar of 10% and 69% for predicting no change", "least_change_taken_as_resolved": "17%"}}, "failed": {"Tauc gap, between like materials": "an error in a change of 29%, against a bar of 9% and 24% for predicting no change"}}, "atoms_in_the_cell": {"P": 12, "Te": 88}, "density_g_per_cm3": 5.488, "youngs_modulus_gpa": 19.418, "mean_coordination": 2.22, "mean_bond_length_angstrom": 2.736, "formation_energy_ev_per_atom": 0.133, "refractive_index": 4.783, "tauc_gap_ev": 0.591, "bulk_modulus_gpa": 16.535, "shear_modulus_gpa": 7.444, "hse06_gap_between_levels_at_gamma_ev": 0.452, "failures": ["It gave no response to a field. Its gap in r²SCAN is under 0.25 eV, which is too narrow for a finite field."], "structure_from_the_learned_potential": {"cubic_cell_side_angstrom": 14.875, "positions_angstrom": {"P": [[5.799, 6.579, 6.628], [8.628, 1.151, 2.989], [4.136, 7.399, 5.394], [2.591, 5.886, 5.029], [4.103, 4.373, 4.464], [4.68, 3.887, 7.915], [5.708, 4.42, 5.966], [3.236, 2.542, 5.306], [3.219, 8.956, 6.628], [4.37, 6.077, 8.299], [2.63, 3.287, 7.298], [1.788, 5.317, 7.028]], "Te": [[14.21, 7.565, 4.858], [11.063, 9.882, 8.582], [8.691, 2.288, 14.071], [5.435, 11.608, 0.004], [12.868, 9.813, 14.372], [14.462, 10.237, 3.859], [5.357, 12.248, 7.108], [2.692, 1.221, 0.385], [12.099, 2.768, 3.508], [3.545, 13.857, 3.468], [7.947, 6.69, 3.416], [13.49, 1.146, 1.619], [5.378, 9.467, 7.906], [10.707, 10.814, 2.719], [0.144, 6.624, 13.216], [1.013, 2.514, 4.145], [9.126, 6.024, 8.026], [11.449, 8.303, 11.065], [2.241, 14.362, 9.392], [9.459, 6.992, 0.282], [5.898, 8.114, 14.796], [8.631, 14.78, 0.706], [13.34, 5.669, 0.859], [8.438, 11.004, 1.065], [0.478, 2.766, 9.803], [0.469, 6.123, 2.747], [10.725, 6.279, 3.904], [10.404, 4.113, 6.37], [14.527, 12.136, 6.996], [8.243, 9.181, 5.005], [0.087, 10.415, 10.61], [2.712, 14.507, 6.623], [11.115, 12.986, 10.023], [10.731, 8.128, 6.093], [3.512, 5.045, 1.262], [13.269, 6.272, 8.602], [12.484, 12.878, 13.596], [8.699, 11.928, 6.256], [13.908, 13.282, 9.525], [0.103, 0.109, 5.635], [6.072, 10.584, 3.405], [5.874, 12.125, 12.205], [7.25, 5.878, 13.53], [3.594, 11.88, 9.418], [3.293, 11.013, 5.077], [11.172, 2.488, 9.756], [2.121, 9.561, 2.943], [13.854, 8.912, 7.83], [11.684, 12.031, 6.087], [11.612, 0.21, 11.966], [3.173, 0.537, 12.565], [12.796, 1.361, 7.733], [1.502, 3.627, 14.74], [8.644, 7.83, 10.752], [1.351, 7.709, 10.617], [14.253, 4.721, 6.451], [3.494, 7.014, 13.971], [6.313, 3.686, 0.582], [9.386, 4.648, 11.675], [3.831, 8.646, 11.391], [6.215, 1.877, 2.99], [2.056, 11.72, 12.022], [5.727, 14.202, 1.294], [4.999, 7.701, 2.93], [7.558, 4.078, 9.442], [9.546, 10.635, 13.415], [0.89, 13.368, 2.871], [0.604, 9.028, 14.549], [7.388, 13.033, 4.018], [8.454, 2.165, 6.289], [8.253, 10.297, 9.489], [5.646, 6.303, 10.443], [11.675, 14.398, 4.671], [12.073, 13.349, 2.024], [1.442, 12.298, 0.329], [7.216, 14.356, 9.188], [2.504, 4.366, 10.785], [11.332, 6.252, 13.208], [13.283, 3.907, 11.308], [14.819, 14.403, 14.081], [4.698, 2.527, 11.563], [8.439, 13.158, 12.454], [9.7, 3.334, 2.292], [13.102, 2.422, 13.828], [7.501, 1.136, 11.663], [5.704, 0.571, 7.151], [11.945, 8.194, 1.721], [9.861, 0.302, 8.048]]}}, "structure_relaxed_by_dft": {"cubic_cell_side_angstrom": 15.198, "positions_angstrom": {"P": [[5.757, 6.666, 6.95], [8.571, 1.211, 2.76], [4.197, 7.452, 5.616], [2.631, 5.935, 5.199], [4.181, 4.42, 4.755], [4.599, 3.995, 8.264], [5.723, 4.528, 6.337], [3.317, 2.612, 5.612], [3.211, 9.082, 6.696], [4.305, 6.168, 8.648], [2.569, 3.432, 7.545], [1.679, 5.396, 7.142]], "Te": [[14.501, 7.7, 4.843], [11.541, 9.873, 8.634], [9.014, 2.289, 14.039], [5.596, 11.946, 15.07], [13.167, 10.085, 14.629], [14.997, 10.379, 4.037], [5.281, 12.391, 7.665], [2.743, 1.274, 0.314], [12.1, 2.804, 3.456], [3.553, 13.865, 3.473], [8.12, 6.77, 3.479], [13.699, 1.133, 1.839], [5.016, 9.61, 8.34], [10.927, 11.025, 2.808], [0.036, 6.807, 13.717], [1.248, 2.494, 4.216], [9.521, 6.2, 8.284], [11.785, 8.403, 11.177], [2.214, 15.003, 9.324], [9.605, 7.206, 0.35], [5.934, 8.353, 0.053], [8.612, 15.089, 0.54], [13.6, 5.919, 0.809], [8.582, 11.256, 1.292], [0.822, 3.332, 10.26], [0.384, 6.119, 2.749], [10.971, 6.46, 3.776], [10.47, 4.329, 6.345], [14.708, 12.701, 7.244], [8.329, 9.078, 5.288], [15.103, 10.32, 10.723], [2.774, 14.541, 6.535], [11.439, 13.682, 10.033], [11.044, 8.355, 5.862], [3.618, 5.075, 1.356], [13.335, 6.099, 8.576], [12.832, 13.368, 13.869], [8.792, 11.886, 6.358], [14.213, 14.31, 9.591], [0.226, 0.128, 5.612], [6.1, 10.684, 3.649], [6.126, 12.491, 12.446], [7.305, 6.233, 13.988], [3.211, 12.541, 10.139], [3.516, 11.144, 5.098], [11.984, 2.827, 9.891], [2.296, 9.579, 3.074], [14.184, 8.656, 8.009], [12.007, 12.431, 6.441], [12.223, 0.297, 12.112], [3.36, 0.63, 12.875], [13.871, 1.715, 8.141], [1.542, 3.71, 15.094], [8.995, 8.035, 10.937], [1.476, 7.818, 10.922], [14.51, 4.641, 6.431], [3.569, 7.409, 14.238], [6.099, 3.959, 0.789], [9.658, 4.715, 12.104], [3.851, 8.919, 11.754], [6.183, 1.94, 2.992], [1.233, 12.255, 12.161], [5.834, 14.469, 1.256], [5.105, 7.739, 3.111], [7.635, 4.443, 9.392], [9.443, 10.418, 13.96], [0.887, 13.443, 2.872], [0.601, 9.285, 14.887], [7.443, 13.131, 4.247], [8.48, 2.368, 6.355], [8.624, 10.302, 9.458], [5.943, 6.397, 10.564], [11.628, 14.645, 4.808], [12.287, 13.656, 2.24], [1.43, 12.495, 0.258], [8.126, 14.228, 8.545], [2.858, 4.838, 11.266], [11.393, 6.426, 13.485], [13.794, 4.013, 11.867], [15.193, 14.799, 14.566], [5.182, 2.43, 11.947], [8.883, 12.846, 12.752], [9.755, 3.329, 2.084], [13.516, 2.413, 14.289], [7.713, 1.173, 11.872], [6.174, 0.212, 7.08], [12.204, 8.579, 1.641], [10.254, 0.749, 7.911]]}}, "run_times": ["melt and quench on a learned NEP in LAMMPS, and an anneal on PET-MAD-S 1.6, 6 runs (100 atoms): 662 to 1,241 s each on 4 vCPUs (AMD EPYC, Intel Xeon).", "r²SCAN+rVV10 relaxation in VASP, 6 runs (100 atoms): 505 to 3,988 s each on 16 vCPUs (AMD EPYC, Intel Xeon).", "a step, with no result, 4 runs: 94 to 13,613 s each on 16 vCPUs (AMD EPYC, Intel Xeon).", "r²SCAN+rVV10 elastic constants in VASP, 6 runs (100 atoms): 1,492 to 2,613 s each on 16 vCPUs (AMD EPYC, Intel Xeon).", "HSE06 levels in VASP, 4 runs (100 atoms): 228 to 291 s each on 16 vCPUs (AMD EPYC).", "r²SCAN optical spectrum in VASP, 4 runs (100 atoms): 650 to 1,007 s each on 16 vCPUs (AMD EPYC, Intel Xeon)."]}